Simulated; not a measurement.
{"formula": "CaO", "space_group": "Pm-3m", "property": "large polarons", "method": {"name": "r²SCAN, by Fröhlich's model and Feynman's solution of it, from the band masses, the Born charges and the vibrations at Γ", "program": "dft", "known_error": "In our tests on six simple semiconductors and halides, the electrons' coupling lay within 20% of the value that follows from measurements in five (listed by Devreese, arXiv:cond-mat/0004497) and was half of it in CuCl (whose measured phonon we took from memory), and holes, edges of d or f bands and compounds of Pb, Bi or Po weren't tested."}, "notes": ["Masses are in electron masses, at the polar phonons' energy from each band edge, and α is the Fröhlich coupling. The model leaves out short-range forces, which can trap a carrier whatever its α.", "The remaining notes are on the crystal's structure and ground state.", "The gap in r²SCAN is typically 20 to 30% too narrow, by our tests."], "structure": {"cell": {"a": 2.903}, "sites": [["Ca", "1a", 0, 0, 0], ["O", "1b", 0.5, 0.5, 0.5]], "relaxed_in": "r²SCAN", "starting_structure": "a calculated one from the Materials Cloud three-dimensional crystals database, as copied in the data set Massive Atomic Diversity"}, "values": {"electron_frohlich_coupling": 2.74, "electron_polaron_binding_meV": 191, "electron_polaron_mass_m_e": 1.3, "hole_frohlich_coupling": 3.13, "hole_polaron_binding_meV": 219, "hole_polaron_mass_m_e": 2.0, "mean_longitudinal_polar_phonon_meV": 67}, "ground_state": {"method": "r²SCAN", "program": "dft", "energy_above_hull_meV_per_atom": 477, "magnetic_order": "none"}, "notes_on_the_results": {"notes": ["ε∞ is 4.13 and ε₀ is 51.7, and 1/ε∞ − 1/ε₀, as a mean over directions, is 0.223. The longitudinal polar modes that screen most lie at about 67 meV.", "Electrons, at Γ: the conductivity mass is 0.73, and α uses ⟨√m⟩² = 0.75, over 2 bands. Summed over the polar modes, α is 2.74, and with a mean phonon of 67 meV the length √(ħ/2mω) is 8.7 Å. The polaron is bound by 191 meV, and its mass is 1.3. The bands' mixing, which is left out, would make the polaron heavier. By direction and band, the masses run from about 0.37 to 2.0 or more, so one mass stands for them only roughly.", "Holes, at M: the conductivity mass is 0.76, and α uses ⟨√m⟩² = 0.97. Summed over the polar modes, α is 3.13, and with a mean phonon of 67 meV the length √(ħ/2mω) is 7.6 Å. The polaron is bound by 219 meV, and its mass is 2.0. With the band's anisotropy, the coupling is taken to add to the polaron's mass as α = 4.09 would in a round band. By direction and band, the masses run from about 0.34 to 2.1 or more, so one mass stands for them only roughly.", "The remaining notes are on the crystal's structure and ground state.", "The crystal lies 477 meV per atom above another structure of this formula, a measured one (COD 9006712) in space group Fm-3m."]}, "run_times": {"this_property": ["r²SCAN DFPT Γ-point phonons, permittivity and Born charges with their ground state (2 atoms, 500 k-points, further k-points of its own for the field's response): 9 s on 4 vCPUs (AMD EPYC).", "r²SCAN single point with band energies, 2 runs (2 atoms, 500 k-points, bands at 49 k-points): 4 s each on 4 vCPUs (Intel Xeon).", "Together these used 68 vCPU-seconds."]}}